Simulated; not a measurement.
{"material": "Sc(0001) on LaInO₃(001) (orthorhombic perovskite structure)", "family": "metal films on ceramics with which they would react", "design": {"metal": "Sc(0001)", "substrate": "LaInO3(001)"}, "interface": "Sc(0001) on LaInO₃(001) (orthorhombic perovskite structure)", "metal_structure": "hcp", "model": "A clean film on a clean face, at 0 K. It is strained to a common cell with at least six of its atoms to a layer, and never to a smaller one or a multiple of that, even where the two lattices match, so it usually meets the face at many different sites. The work of adhesion is the work to part them, or twice the metal's surface energy if that is less. The contact angle follows from it by the Young–Dupré equation.", "method": "r²SCAN+rVV10 with PAW at 450 eV, in the DFT code. The learned potential PET-MAD searched for the face's reconstruction and the film's placing, and DFT relaxed the lowest that it found, with the ceramic's lower half held and the film's outer layers rigid. There is no dipole correction. Each material's crystal and surface energy, and an insulator's band edges, were calculated once beforehand, and aren't among this design's timed runs.", "check_against_measurements": {"summary": "This method failed its check. On 45 pairs that would react, changes in the work of adhesion were 1.3 J/m² from those of liquid drops, mostly read at second hand, where 0.45 was allowed and predicting none gives 0.94. Under half of the large changes had the right sign. The drops' works were divided by 0.78, for temperature. A real drop lies on the products of its reaction, while this film lies on the unreacted crystal. The angle was not scored, and the height and any barrier are unchecked.", "properties": {}}, "warnings": ["A barrier below about 1 eV may be no barrier at all, since r²SCAN's Fermi level stops near its own conduction edge, which lies up to 0.8 eV below HSE06's."], "caution": "Some of these results are doubtful; see the notes after them.", "work_of_adhesion_J_per_m2": 3.0, "work_to_part_J_per_m2": 4.32, "work_to_part_before_sides_relax_J_per_m2": 10.14, "work_to_part_by_PET_MAD_J_per_m2": 4.0, "contact_angle_degrees": 0, "metal_surface_energy_J_per_m2": 1.5, "ceramic_surface_energy_mean_of_both_faces_J_per_m2": 1.44, "first_layer_above_highest_ceramic_atom_angstrom": -0.53, "first_layer_to_nearest_ceramic_atom": {"Sc–O": {"least_angstrom": 1.98, "mean_angstrom": 2.03}, "Sc–La": {"least_angstrom": 3.54, "mean_angstrom": 3.77}, "Sc–In": {"least_angstrom": 2.79, "mean_angstrom": 3.25}}, "in_the_top_angstrom_of_a_cell_of_the_bare_face": "3 O, 2 La and 2 In", "area_angstrom2": 97.5, "film_principal_strains": [0.0324, -0.0094], "angle_as_laid_between_film_shortest_in_plane_bond_and_face_shortest_repeat_degrees": 29.0, "k_mesh": [4, 2, 1], "electron_barrier_with_HSE06_edges_eV": 0.72, "ceramic_HSE06_gap_on_its_mesh_eV": 4.39, "barrier_range_over_the_middle_atoms_eV": 0.81, "barrier_definition": "The bulk's HSE06 conduction edge, lined up on the electrostatic potential at the slab's middle atoms, less the slab's r²SCAN+rVV10 Fermi level. The range is the span of those atoms' line-ups. That span is between single sites of a thin, relaxed slab, and isn't the mean's error. In 173 test designs the innermost atoms alone moved the mean by at most about 0.25 eV.", "bulk_HSE06_and_r2SCAN_edges_seconds_on_16_CPUs": 162, "crystals": ["LaInO₃ is indexed in Pnma, with a = 5.934 Å, b = 8.219 Å, c = 5.718 Å, as DFT relaxed it. It started from the Crystallography Open Database's entry 2013696, which PET-MAD relaxed first."], "structure_relaxed_by_PET_MAD": {"cell_angstrom": [[5.934, 0.0, 0.0], [0.0, 16.438, 0.0], [0.0, 0.0, 31.387]], "elements": ["O", "O", "O", "O", "O", "O", "La", "La", "In", "In", "In", "In", "La", "La", "O", "O", "O", "O", "O", "O", "O", "O", "O", "O", "O", "O", "La", "La", "In", "In", "In", "In", "La", "La", "O", "O", "O", "O", "O", "O", "O", "O", "O", "O", "O", "O", "La", "La", "In", "In", "In", "In", "La", "La", "O", "O", "O", "O", "O", "O", "O", "O", "O", "O", "O", "O", "La", "La", "In", "In", "In", "In", "La", "La", "O", "O", "O", "O", "O", "O", "Sc", "Sc", "Sc", "Sc", "Sc", "Sc", "Sc", "Sc", "Sc", "Sc", "Sc", "Sc", "Sc", "Sc", "Sc", "Sc", "Sc", "Sc", "Sc", "Sc", "Sc", "Sc", "Sc", "Sc", "Sc", "Sc", "Sc", "Sc", "Sc", "Sc", "Sc", "Sc", "Sc", "Sc", "Sc", "Sc", "Sc", "Sc", "Sc", "Sc"], "positions_angstrom": [[3.783, 4.197, 5.5], [3.783, 12.416, 5.5], [3.782, 8.13, 5.5], [3.782, 16.349, 5.5], [0.314, 2.054, 5.646], [0.314, 10.273, 5.646], [2.743, 6.163, 6.271], [2.743, 14.382, 6.271], [5.682, 0.082, 6.353], [5.682, 8.302, 6.353], [5.682, 4.025, 6.353], [5.682, 12.244, 6.353], [2.694, 2.054, 6.011], [2.694, 10.273, 6.011], [0.272, 6.164, 6.522], [0.272, 14.383, 6.522], [1.663, 3.704, 7.445], [1.663, 11.923, 7.445], [1.662, 0.404, 7.445], [1.662, 8.623, 7.445], [4.843, 3.756, 8.256], [4.843, 11.975, 8.256], [4.842, 0.353, 8.255], [4.842, 8.572, 8.255], [3.23, 6.164, 8.518], [3.23, 14.383, 8.518], [0.292, 2.054, 9.151], [0.292, 10.273, 9.151], [2.946, 0.009, 9.166], [2.946, 8.228, 9.166], [2.946, 4.099, 9.167], [2.946, 12.318, 9.167], [5.645, 6.164, 9.259], [5.645, 14.383, 9.259], [2.681, 2.054, 9.793], [2.681, 10.273, 9.793], [1.177, 4.597, 10.318], [1.177, 12.816, 10.318], [1.177, 7.732, 10.318], [1.177, 15.951, 10.318], [4.09, 4.549, 10.977], [4.098, 12.776, 10.97], [4.142, 7.691, 10.964], [4.07, 15.945, 11.006], [5.613, 2.034, 11.571], [5.645, 10.238, 11.536], [2.672, 6.161, 11.992], [2.643, 14.297, 12.064], [5.883, -0.029, 12.058], [5.936, 8.205, 12.056], [5.91, 4.11, 12.016], [5.929, 12.33, 11.999], [3.172, 2.074, 12.142], [3.245, 10.372, 12.121], [0.277, 6.154, 12.618], [0.238, 14.399, 12.64], [1.712, 3.608, 13.268], [1.783, 11.836, 13.094], [1.685, 0.562, 13.335], [1.846, 8.74, 13.235], [4.723, 3.772, 13.853], [4.893, 12.006, 13.859], [4.713, 0.345, 13.969], [4.945, 8.476, 14.029], [3.234, 6.181, 14.311], [3.136, 14.367, 14.399], [6.098, 2.09, 14.657], [6.36, 10.395, 14.564], [2.787, -0.026, 15.207], [3.016, 8.227, 15.142], [2.845, 4.192, 15.301], [2.603, 12.839, 16.005], [5.556, 6.092, 14.808], [5.414, 14.176, 14.822], [2.41, 3.512, 18.514], [2.377, 9.992, 18.535], [0.297, 6.768, 17.058], [-0.505, 14.998, 17.216], [0.152, 10.036, 16.945], [-0.482, 18.283, 17.077], [4.359, 3.405, 17.998], [7.263, 1.902, 18.09], [4.539, 6.698, 18.238], [7.365, 5.254, 18.007], [4.28, 10.192, 17.877], [7.17, 8.458, 17.783], [4.419, 13.505, 18.286], [7.116, 11.552, 18.042], [4.468, 16.654, 17.899], [7.315, 14.941, 18.04], [5.413, 5.085, 20.72], [8.407, 3.513, 20.616], [5.414, 8.411, 20.748], [8.344, 6.772, 20.726], [5.378, 11.736, 20.725], [8.408, 10.021, 20.591], [5.41, 15.041, 20.818], [8.3, 13.364, 20.7], [5.414, 1.801, 20.792], [8.401, 16.602, 20.592], [4.385, 3.49, 23.295], [7.352, 1.846, 23.295], [4.385, 6.777, 23.295], [7.352, 5.134, 23.295], [4.385, 10.065, 23.295], [7.352, 8.421, 23.295], [4.385, 13.353, 23.295], [7.352, 11.709, 23.295], [4.385, 16.64, 23.295], [7.352, 14.996, 23.295], [5.374, 5.134, 25.887], [8.341, 3.49, 25.887], [5.374, 8.421, 25.887], [8.341, 6.777, 25.887], [5.374, 11.709, 25.887], [8.341, 10.065, 25.887], [5.374, 14.996, 25.887], [8.341, 13.353, 25.887], [5.374, 1.846, 25.887], [8.341, 16.64, 25.887]]}, "structure_relaxed_by_DFT": {"cell_angstrom": [[5.934, 0.0, 0.0], [0.0, 16.438, 0.0], [0.0, 0.0, 31.387]], "elements": ["O", "O", "O", "O", "O", "O", "La", "La", "In", "In", "In", "In", "La", "La", "O", "O", "O", "O", "O", "O", "O", "O", "O", "O", "O", "O", "La", "La", "In", "In", "In", "In", "La", "La", "O", "O", "O", "O", "O", "O", "O", "O", "O", "O", "O", "O", "La", "La", "In", "In", "In", "In", "La", "La", "O", "O", "O", "O", "O", "O", "O", "O", "O", "O", "O", "O", "La", "La", "In", "In", "In", "In", "La", "La", "O", "O", "O", "O", "O", "O", "Sc", "Sc", "Sc", "Sc", "Sc", "Sc", "Sc", "Sc", "Sc", "Sc", "Sc", "Sc", "Sc", "Sc", "Sc", "Sc", "Sc", "Sc", "Sc", "Sc", "Sc", "Sc", "Sc", "Sc", "Sc", "Sc", "Sc", "Sc", "Sc", "Sc", "Sc", "Sc", "Sc", "Sc", "Sc", "Sc", "Sc", "Sc", "Sc", "Sc"], "positions_angstrom": [[3.783, 4.197, 5.5], [3.783, 12.416, 5.5], [3.782, 8.13, 5.5], [3.782, 16.349, 5.5], [0.314, 2.054, 5.646], [0.314, 10.273, 5.646], [2.743, 6.163, 6.271], [2.743, 14.382, 6.271], [5.682, 0.082, 6.353], [5.682, 8.302, 6.353], [5.682, 4.025, 6.353], [5.682, 12.244, 6.353], [2.694, 2.054, 6.011], [2.694, 10.273, 6.011], [0.272, 6.164, 6.522], [0.272, 14.383, 6.522], [1.663, 3.704, 7.445], [1.663, 11.923, 7.445], [1.662, 0.404, 7.445], [1.662, 8.623, 7.445], [4.843, 3.756, 8.256], [4.843, 11.975, 8.256], [4.842, 0.353, 8.255], [4.842, 8.572, 8.255], [3.23, 6.164, 8.518], [3.23, 14.383, 8.518], [0.292, 2.054, 9.151], [0.292, 10.273, 9.151], [2.946, 0.009, 9.166], [2.946, 8.228, 9.166], [2.946, 4.099, 9.167], [2.946, 12.318, 9.167], [5.645, 6.164, 9.259], [5.645, 14.383, 9.259], [2.681, 2.054, 9.793], [2.681, 10.273, 9.793], [1.177, 4.597, 10.318], [1.177, 12.816, 10.318], [1.177, 7.732, 10.318], [1.177, 15.951, 10.318], [4.102, 4.596, 10.94], [4.106, 12.786, 10.946], [4.131, 7.703, 10.955], [4.085, 15.904, 10.964], [5.593, 2.031, 11.503], [5.642, 10.239, 11.495], [2.664, 6.161, 11.992], [2.635, 14.309, 12.021], [5.857, -0.018, 12.051], [5.922, 8.205, 12.055], [5.902, 4.101, 11.997], [5.934, 12.324, 11.986], [3.154, 2.08, 12.184], [3.247, 10.359, 12.143], [0.264, 6.158, 12.618], [0.226, 14.403, 12.634], [1.693, 3.601, 13.245], [1.792, 11.846, 13.077], [1.621, 0.564, 13.339], [1.808, 8.749, 13.247], [4.688, 3.759, 13.774], [4.876, 11.993, 13.803], [4.59, 0.428, 13.876], [4.858, 8.552, 13.96], [3.167, 6.2, 14.308], [3.12, 14.377, 14.344], [6.043, 2.11, 14.643], [6.34, 10.383, 14.557], [2.744, -0.02, 15.161], [3.012, 8.245, 15.119], [2.736, 4.19, 15.341], [2.531, 12.815, 15.877], [5.477, 6.03, 14.787], [5.374, 14.149, 14.787], [2.463, 3.523, 18.43], [2.394, 10.01, 18.485], [0.304, 6.772, 16.996], [-0.534, 14.966, 17.248], [0.18, 9.986, 16.925], [-0.458, 18.213, 17.082], [4.41, 3.412, 17.903], [7.359, 1.916, 17.921], [4.58, 6.705, 18.174], [7.426, 5.255, 17.934], [4.291, 10.115, 17.8], [7.225, 8.446, 17.754], [4.393, 13.439, 18.213], [7.138, 11.542, 17.971], [4.43, 16.637, 17.858], [7.306, 14.922, 18.0], [5.471, 5.064, 20.66], [8.446, 3.486, 20.509], [5.477, 8.404, 20.676], [8.39, 6.767, 20.658], [5.4, 11.729, 20.639], [8.452, 10.012, 20.512], [5.417, 15.028, 20.737], [8.309, 13.358, 20.625], [5.445, 1.783, 20.682], [8.421, 16.607, 20.487], [4.378, 3.472, 23.22], [7.346, 1.828, 23.22], [4.378, 6.76, 23.22], [7.346, 5.116, 23.22], [4.378, 10.047, 23.22], [7.346, 8.403, 23.22], [4.378, 13.335, 23.22], [7.346, 11.691, 23.22], [4.378, 16.622, 23.22], [7.346, 14.979, 23.22], [5.367, 5.116, 25.813], [8.334, 3.472, 25.813], [5.367, 8.403, 25.813], [8.334, 6.76, 25.813], [5.367, 11.691, 25.813], [8.334, 10.047, 25.813], [5.367, 14.979, 25.813], [8.334, 13.335, 25.813], [5.367, 1.828, 25.813], [8.334, 16.622, 25.813]]}, "work_of_adhesion_is_capped": "The calculated work to part is larger than the metal's own work of cohesion, so the work of adhesion is the latter. The work to part is the interface's, and a margin of under about 0.1 J/m² doesn't settle which would break first.", "notes_on_the_results": {"warnings": ["This interface has reacted: the film has pulled 1 O out of place, breaking each one's shortest bond to the ceramic. So these works are not those of an intact interface.", "The ceramic's highest atom, from which the height is taken, is one O that stands 2.73 Å higher than the top of the bare face. It needn't have risen alone.", "Relaxed from where they part, the two sides would give 5.05 J/m². The work to part is less, since a side lies lower when it's relaxed as it was first made.", "The ceramic itself would cleave for less than the work of adhesion, at 2.87 J/m².", "In every placing that PET-MAD tried, some atom left its layer, so this interface is not abrupt.", "By PET-MAD's energies of known phases, these two would react, by 0.98 eV an atom. This is their contact before any new phase has grown."]}, "run_times": ["search of a film's placings with PET-MAD (120 atoms): 157 s on 16 vCPUs (Intel Xeon).", "r²SCAN+rVV10 relaxation of a slab, 7 runs (40 to 120 atoms): 32 to 895 s each on 16 vCPUs (AMD EPYC, Intel Xeon).", "r²SCAN+rVV10 levels of a slab (120 atoms): 95 s on 16 vCPUs (AMD EPYC)."]}